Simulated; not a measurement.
{"material": "amorphous Al₄₀B₂₉Si₂₆Zr₅ oxide", "family": "silicate glasses and oxynitrides", "design": {"base": "Al", "second": "Si", "second_percent": 26, "third": "Zr", "third_percent": 5, "fourth": "B", "fourth_percent": 29, "nitrogen": 0}, "nominal_atomic_percent": {"Al": 15.07, "B": 10.92, "O": 62.34, "Si": 9.79, "Zr": 1.88}, "method": "One cell of this glass, which learned potentials quenched from the melt and DFT then relaxed. One cell's values scatter about the glass's. Springs kept the hot anions from pairing. So fast a quench leaves more disorder than a real glass has, and the composition may really crystallise or unmix. VASP then calculated the cells in r²SCAN+rVV10 at one k-point, without spin. A cell counts as relaxed if no force is over 0.15 eV/Å. A learned potential proposes how the ions follow a strain or a field, and directions in which it slides are pinned. That can leave one cell's modulus a fifth too high. The moduli are Voigt's averages, an upper bound. Neighbours are counted within 1.32 times the cation's usual distance to its three nearest anions, and their means are over the cations. The mean bond length averages each kind of bond's median. The formation energy is from the elements' crystals and molecules, whose runs had their own cutoff and k-meshes, with no correction. The electrons' responses are plain r²SCAN's. The spectrum is of independent electrons on a finer mesh, with the empty bands raised by HSE06's shift. Tauc's line is fitted where α is 30,000 to 100,000 per cm, and no gap is given where it ends well below the cells' lowest transitions. The index is at 633 nm, from ε∞ in a finite field, with that spectrum's dispersion.", "check_against_measurements": {"summary": "Against measurements on dense films and bulk glasses of oxides and oxynitrides, this method's mean error, and its root-mean-square error in a change, were: density 1% low and 5% (45 cases); Young's modulus 18% low and 21% (29 cases); index 1% high and 3% (34 cases); dielectric constant κ 3% low and 37% (76 cases); Tauc gap 13% low and 23% (31 cases, and 1 with no value). Over amorphous materials of all sorts, they were 1% high and 2% for 50 bond lengths, and 1% high and 13% for 53 coordination numbers. No formation energy or thermal conductivity was compared.", "properties": {"density": {"bar": "met", "least_change_taken_as_resolved": "12%"}, "Young's modulus": {"bar": "missed, with an error in a change of 21% (23% among films), against a bar of 11% and 64% for predicting no change", "least_change_taken_as_resolved": "26%"}, "refractive index": {"bar": "missed, with an error in a change of 4.1% among films, against a bar of 3.5% and 19% for predicting no change", "least_change_taken_as_resolved": "7%"}, "dielectric constant κ": {"bar": "missed, with an error in a change of 37% (45% among films), against a bar of 15% and 90% for predicting no change", "least_change_taken_as_resolved": "57%"}, "Tauc gap": {"bar": "missed, with an error in a change of 23%, against a bar of 9% and 39% for predicting no change", "least_change_taken_as_resolved": "26%"}, "mean bond length": {"bar": "missed, with an error in a change of 2.7% among films, against a bar of 2% and 22% for predicting no change", "least_change_taken_as_resolved": "4%"}, "mean coordination number": {"bar": "missed, with an error in a change of 13% (15% among films), against a bar of 10% and 69% for predicting no change", "least_change_taken_as_resolved": "17%"}}}, "atoms_in_the_cell": {"Al": 15, "B": 11, "O": 61, "Si": 10, "Zr": 1}, "density_g_per_cm3": 2.702, "youngs_modulus_gpa": 82.416, "mean_coordination": 3.946, "mean_bond_length_angstrom": 1.653, "formation_energy_ev_per_atom": -2.94, "bulk_modulus_gpa": 68.121, "shear_modulus_gpa": 31.739, "failures": [], "structure_from_the_learned_potential": {"cubic_cell_side_angstrom": 10.497, "positions_angstrom": {"Al": [[4.42, 9.259, 1.352], [9.715, 4.187, 2.083], [2.032, 7.995, 9.576], [6.774, 3.113, 2.532], [4.617, 8.633, 9.069], [0.271, 9.099, 2.824], [0.703, 5.45, 0.002], [7.236, 7.08, 8.136], [2.792, 7.305, 6.674], [6.072, 1.661, 5.254], [0.769, 1.463, 4.621], [5.515, 6.099, 1.98], [4.374, 3.406, 0.752], [10.072, 7.551, 6.149], [1.88, 9.743, 5.386]], "B": [[5.118, 4.815, 4.102], [1.971, 1.339, 7.338], [7.877, 2.668, 9.292], [6.089, 0.926, 1.051], [3.188, 6.086, 0.85], [9.506, 6.937, 8.911], [6.62, 7.665, 0.393], [4.178, 10.371, 4.069], [6.231, 9.803, 7.109], [7.338, 8.196, 5.516], [5.128, 7.209, 4.752]], "O": [[2.34, 6.223, 10.282], [7.345, 3.93, 9.569], [6.342, 7.882, 4.645], [1.052, 1.874, 8.191], [3.943, 9.709, 2.902], [6.963, 6.161, 0.832], [6.609, 5.652, 7.37], [0.236, 6.883, 9.472], [0.088, 4.371, 8.025], [7.675, 8.568, 0.456], [1.039, 9.109, 1.259], [9.218, 4.301, 3.756], [9.157, 7.611, 7.768], [6.514, 0.355, 6.334], [0.786, 7.577, 3.529], [5.564, 7.841, 1.407], [3.289, 1.316, 7.565], [4.34, 5.332, 0.774], [3.571, 9.889, 5.196], [8.194, 3.797, 6.222], [1.439, 1.062, 0.363], [2.851, 3.081, 1.459], [9.244, 2.48, 9.293], [1.646, 3.719, 6.015], [5.382, 9.964, 8.174], [9.701, 1.996, 5.014], [3.24, 8.027, 8.184], [9.52, 10.401, 0.134], [5.804, 2.947, 6.626], [5.566, 4.386, 2.725], [0.153, 2.72, 1.946], [0.885, 10.273, 4.006], [9.084, 9.419, 2.555], [8.64, 8.148, 5.301], [10.387, 5.876, 5.953], [1.129, 9.455, 9.227], [2.021, 2.441, 3.938], [8.353, 6.295, 9.363], [6.824, 8.517, 6.896], [0.654, 5.471, 1.851], [1.288, 8.276, 6.162], [2.155, 5.855, 7.298], [4.483, 2.977, 9.58], [1.963, 5.266, 4.044], [7.932, 3.935, 1.553], [4.888, 6.313, 3.68], [1.089, 3.598, 10.17], [6.069, 7.634, 9.459], [1.418, 0.757, 6.197], [4.242, 7.27, 5.73], [7.344, 0.584, 1.468], [5.001, 0.973, 4.115], [3.525, 8.673, 10.47], [2.876, 6.71, 2.026], [9.563, 4.897, 0.338], [7.273, 2.483, 4.139], [7.036, 1.664, 9.022], [5.218, 0.086, 0.472], [6.24, 4.894, 4.944], [5.709, 2.248, 1.391], [4.074, 4.025, 4.614]], "Si": [[7.971, 5.013, 0.113], [0.191, 3.009, 8.867], [1.424, 2.534, 1.0], [0.936, 4.984, 6.764], [8.405, 9.835, 1.175], [1.539, 6.316, 2.926], [2.471, 3.824, 4.592], [8.722, 3.213, 4.797], [6.685, 4.393, 6.399], [0.638, 10.159, 0.083]], "Zr": [[5.125, 1.761, 8.291]]}}, "structure_relaxed_by_dft": {"cubic_cell_side_angstrom": 10.478, "positions_angstrom": {"Al": [[4.4, 9.242, 1.349], [9.699, 4.184, 2.076], [2.021, 7.972, 9.549], [6.762, 3.088, 2.514], [4.603, 8.625, 9.055], [0.26, 9.072, 2.828], [0.712, 5.43, 10.472], [7.222, 7.078, 8.117], [2.799, 7.276, 6.664], [6.073, 1.661, 5.244], [0.771, 1.448, 4.614], [5.516, 6.094, 1.984], [4.368, 3.421, 0.741], [10.063, 7.532, 6.119], [1.887, 9.717, 5.38]], "B": [[5.122, 4.807, 4.099], [1.933, 1.314, 7.347], [7.834, 2.657, 9.297], [6.065, 0.93, 1.021], [3.188, 6.089, 0.852], [9.499, 6.925, 8.887], [6.612, 7.659, 0.393], [4.174, 10.373, 4.058], [6.226, 9.787, 7.091], [7.334, 8.193, 5.492], [5.12, 7.211, 4.735]], "O": [[2.341, 6.211, 10.265], [7.313, 3.931, 9.55], [6.329, 7.9, 4.62], [0.996, 1.839, 8.186], [3.931, 9.707, 2.893], [6.958, 6.158, 0.837], [6.594, 5.646, 7.37], [0.25, 6.873, 9.455], [0.085, 4.358, 8.013], [7.672, 8.561, 0.45], [1.024, 9.078, 1.258], [9.214, 4.31, 3.752], [9.155, 7.591, 7.738], [6.518, 0.35, 6.307], [0.765, 7.547, 3.529], [5.554, 7.837, 1.405], [3.251, 1.291, 7.594], [4.34, 5.331, 0.784], [3.576, 9.886, 5.195], [8.187, 3.79, 6.218], [1.461, 1.05, 0.374], [2.85, 3.095, 1.461], [9.203, 2.478, 9.295], [1.645, 3.69, 6.005], [5.362, 9.944, 8.145], [9.689, 1.993, 5.0], [3.234, 8.01, 8.168], [9.507, 10.404, 0.138], [5.801, 2.938, 6.614], [5.571, 4.374, 2.726], [0.15, 2.709, 1.943], [0.889, 10.241, 4.0], [9.063, 9.415, 2.557], [8.638, 8.139, 5.275], [10.376, 5.855, 5.937], [1.124, 9.44, 9.204], [2.036, 2.41, 3.93], [8.341, 6.29, 9.346], [6.824, 8.501, 6.88], [0.666, 5.446, 1.843], [1.3, 8.244, 6.148], [2.166, 5.824, 7.288], [4.458, 3.011, 9.547], [1.971, 5.242, 4.038], [7.923, 3.923, 1.546], [4.882, 6.307, 3.672], [1.087, 3.578, 10.15], [6.061, 7.631, 9.439], [1.406, 0.744, 6.188], [4.242, 7.26, 5.721], [7.32, 0.595, 1.458], [4.993, 1.001, 4.101], [3.507, 8.645, 10.454], [2.87, 6.711, 2.03], [9.551, 4.894, 0.334], [7.268, 2.485, 4.127], [6.986, 1.646, 9.049], [5.19, 0.083, 0.449], [6.243, 4.903, 4.944], [5.685, 2.253, 1.361], [4.081, 4.013, 4.624]], "Si": [[7.956, 5.011, 0.108], [0.166, 2.996, 8.86], [1.431, 2.527, 1.005], [0.94, 4.96, 6.752], [8.386, 9.832, 1.173], [1.539, 6.295, 2.925], [2.481, 3.798, 4.584], [8.712, 3.215, 4.786], [6.676, 4.39, 6.398], [0.64, 10.139, 0.084]], "Zr": [[5.087, 1.766, 8.276]]}}, "run_times": ["melt and quench on the learned potential PET-MAD-S 1.6 (with VASP's single points, to correct its pressure), 6 runs (98 to 101 atoms): 3,332 to 8,113 s each on 4 vCPUs (AMD EPYC, Intel Xeon).", "r²SCAN+rVV10 relaxation in VASP, 6 runs (98 to 101 atoms): 227 to 404 s each on 16 vCPUs (AMD EPYC).", "r²SCAN response to a field in VASP, 4 runs (98 to 101 atoms): 1,243 to 1,605 s each on 16 vCPUs (AMD EPYC).", "r²SCAN response to a field in VASP (again, by damped steps, as the Born charges had missed their sum rule), 2 runs (101 atoms): 1,270 to 1,883 s each on 16 vCPUs (AMD EPYC).", "r²SCAN+rVV10 force constants in VASP, 4 runs (98 to 101 atoms): 279 to 633 s each on 16 vCPUs (AMD EPYC).", "r²SCAN+rVV10 elastic constants in VASP, 6 runs (98 to 101 atoms): 620 to 1,215 s each on 16 vCPUs (AMD EPYC, Intel Xeon).", "HSE06 levels in VASP, 4 runs (98 to 101 atoms): 108 to 176 s each on 16 vCPUs (AMD EPYC).", "r²SCAN optical spectrum in VASP, 4 runs (98 to 101 atoms): 580 to 905 s each on 16 vCPUs (AMD EPYC)."]}